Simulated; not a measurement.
{"formula": "RaPuF6", "space_group": "R-3m", "property": "refractive index and optical absorption", "method": {"name": "r²SCAN by independent particles, moved to HSE06's gap, without excitons, local fields, phonons or spin–orbit coupling", "program": "dft", "known_error": "We have no test on magnets, and in our tests on 54 other crystals with direct gaps over 1.2 eV, it missed the refractive index measured below the gap by 3% on average."}, "notes": ["Spin–orbit coupling, which is left out, splits a partly filled f shell, and may change the gap and this spectrum markedly.", "The onsets share the error of HSE06's gap. We have no test on such magnets, and in our tests on four magnetic dioxides of actinides HSE06 missed the measured gap by 0.3 eV on average.", "Coordinates of k are in the reciprocal axes of the conventional cell.", "The remaining notes are on the crystal's structure and ground state.", "Nearly all the compounds of Ra from which the hull is built are copies of like elements' compounds, so a missing competing phase is likelier than usual.", "A partly filled 5f shell has several states in r²SCAN, and a calculation can end in one that is up to 0.1 eV per atom above the lowest, with another gap and another ranking of the magnetic orders.", "r²SCAN puts the filled 5f levels of plutonium too high and the empty ones too low, so the real gap may be much wider than r²SCAN's, as it was by 1.5 to 2 eV in our tests of three dioxides.", "r²SCAN can choose the wrong magnetic order, or give one to a crystal that really has none."], "caution": "Some of these results are doubtful; see the notes after them.", "values": {"refractive_index_at_long_wavelengths": 1.36, "electronic_permittivity": 1.86, "refractive_index_at_589_nm": 1.37, "refractive_index_at_589_nm_by_polarisation": {"across c": 1.37, "along c": 1.38}, "birefringence_at_long_wavelengths": 0.016, "birefringence_at_589_nm": 0.017, "abbe_number": 71, "onset_of_direct_absorption_at_1_per_μm_eV": 3.98, "onset_above_band_gap_eV": 0.01, "onset_of_direct_absorption_at_10_per_μm_eV": 7.48, "direct_absorption_at_589_nm_per_μm": 0, "efficiency_of_an_ideal_solar_cell_0.5_μm_thick_by_direct_absorption_percent": 0.0}, "structure": {"cell": {"a": 6.723, "c": 17.355}, "sites": [["Ra", "3a", 0, 0, 0], ["Pu", "3b", 0, 0, 0.5], ["F", "18h", 0.148, 0.852, 0.5752]], "relaxed_in": "r²SCAN", "starting_structure": "a guess, made by putting other elements into another crystal's structure, with its cell estimated from like compounds, by learned potentials and a fit to DFT's volumes"}, "ground_state": {"method": "r²SCAN", "program": "dft", "energy_above_hull_meV_per_atom": 54, "magnetic_order": "ferromagnetic", "kind_of_order_is_decided_in_this_method": false}, "notes_on_the_results": {"notes": ["Every transition is moved up by 2.46 eV, which makes the least direct gap 3.97 eV, as in HSE06. That is also its band gap.", "The transition across r²SCAN's least direct gap, at the zone-boundary point k = (0, 0.5, 1), is forbidden or nearly so: its Kane energy 2|p|²/m is under 0.01 eV. No transition at that point up to 3.0 eV higher has a mean Kane energy of 1 eV.", "Some polarisation reaches 1 per μm at 3.98 eV, but from 3.99 to 4.53 eV none does, and only at 4.53 eV do they all. By axis, it is first reached at 4.53 eV across c and 3.98 eV along c. In between, the strongest absorption falls back to 0.00 per μm, at 4.40 eV.", "Up to 11 eV, the mean ε₂, smoothed by 0.1 eV, has peaks of 0.55 at 7.6 eV, 0.98 at 8.7 eV, 1.3 at 9.6 eV and 1.0 at 10.2 eV.", "The shift exceeds the gap that it corrects, so the strength of the absorption near the edge is uncertain. Where that absorption is strong, the index is uncertain too, even at long wavelengths. In a magnet one shift for all transitions is crude, and those within an ion's own shell, which colour many such crystals, are missing. With Pu, spin–orbit coupling could lower the edge by anything from almost nothing to about 1.2 eV, and no value from this spectrum is corrected for that. If p, d or f levels of Pu form a band edge, spin–orbit coupling mixes them, which can brighten a weak or forbidden transition, though not one that parity forbids, and can shrink the spread between polarisations. r²SCAN misplaces the f levels of Pu, so the transitions from or to them are unreliable.", "A weaker band lies below the main absorption, and the onset at 1 per μm may be either's.", "The remaining notes are on the crystal's structure and ground state.", "The ground state's moments on plutonium are the spins alone, without the orbital moments that spin–orbit coupling brings. The real moments on plutonium, and their order, may be quite different, or they may vanish.", "The magnetic order is undecided, since the lowest states are too close to rank with confidence."]}, "run_times": {"this_property": ["HSE06 single point with band energies, 2 runs (8 atoms, 3×3×3 k-mesh, bands at 3 k-points, spin-polarised): 3.3 to 3.7 min each on 16 vCPUs (Intel Xeon).", "PBEsol+U single point, 2 runs (8 atoms, 16 k-points, spin-polarised): 11 s each on 4 vCPUs (Intel Xeon).", "PBEsol+U search for the lowest filling of the orbitals (8 atoms, 16 k-points, spin-polarised, light settings): 32 s on 4 vCPUs (Intel Xeon).", "r²SCAN single point with independent-particle optics, 2 runs (8 atoms, 6×6×6 k-mesh, spin-polarised): 1.9 min (1 k-point for the optics, 33 empty bands) and 15 min (58 empty bands, k·p interpolation between the k-points) on 4 vCPUs (Intel Xeon).", "Together these used 3.0 vCPU-hours."]}}